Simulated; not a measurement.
{"formula": "Ba3Au4In4", "space_group": "Immm", "property": "Mössbauer parameters", "of": {"nucleus": "197Au"}, "method": {"name": "r²SCAN", "program": "dft", "known_error": "Those of linear gold(I) were 11 to 38% too small, and those of square-planar gold(III) up to 1.9 mm/s off, most of all where the measured one is near zero."}, "notes": ["Spin–orbit coupling is left out, which can move the gradients at and beside Au and In. In our tests it moved some heavy elements' by next to nothing, and Bi's in Bi₂Se₃ by over half.", "The line was fitted to shifts from −1.47 to +2.45 mm/s, so one outside that range may be further off."], "structure": {"cell": {"a": 4.656, "b": 8.087, "c": 16.004}, "sites": [["Ba", "2a", 0, 0, 0], ["Ba", "4j", 0.5, 0, 0.3812], ["Au", "4h", 0, 0.2025, 0.5], ["Au", "4i", 0, 0, 0.2206], ["In", "8l", 0, 0.3076, 0.324]], "relaxed_in": "r²SCAN", "starting_structure": "a calculated one from the Alexandria database"}, "values": {"sites": {"Au1": {"isomer_shift_mm_per_s": null, "quadrupole_splitting_mm_per_s": -4.16, "Vzz_1e21_V_per_m2": -36.8, "asymmetry": 0.63, "Vzz_axis": "along c"}, "Au2": {"isomer_shift_mm_per_s": null, "quadrupole_splitting_mm_per_s": 2.0, "Vzz_1e21_V_per_m2": 17.9, "asymmetry": 0.56, "Vzz_axis": "along c"}}}, "ground_state": {"method": "r²SCAN", "program": "dft", "energy_above_hull_meV_per_atom": 13, "magnetic_order": "none"}, "notes_on_the_results": {"notes": ["The parameters are for atoms at rest. Velocities are for the γ ray of 77.3 keV. The splitting has the sign of eQVzz, for the ground level's tabulated quadrupole moment Q of +547 mb (Stone, IAEA, INDC(NDS)-0833, 2021). A site's number counts its element's sites in the structure's order.", "At Au1 the isomer shift comes out as +6.16 mm/s.", "At Au2 the isomer shift comes out as +3.70 mm/s.", "By Löwdin's projections in the DFT code, Au1's d orbitals hold 9.69 electrons, and dxy + dx²−y² − (dxz + dyz)/2 − dz² is +0.03, with z along the axis of Vzz; Au2's d orbitals hold 9.62 electrons, and dxy + dx²−y² − (dxz + dyz)/2 − dz² is −0.05, with z along the axis of Vzz. These counts move charge from anions to cations, so they compare only between sites with like neighbours, and to about 0.03 electron. A positive imbalance makes Vzz more positive, but uneven p orbitals, which aren't counted, often outweigh it.", "The isomer shift is against a source in Pt, from the density at the nucleus by a straight line that is fitted to the measured shifts of 12 sites. It misses those by nearly a fifth of their range, so the shift isn't given as a value."]}, "run_times": {"this_property": ["r²SCAN single point with electric field gradients (11 atoms, 648 k-points): 45 s on 4 vCPUs (Intel Xeon).", "r²SCAN single point with electric field gradients on a coarser k-mesh as a check (11 atoms, 288 k-points): 74 s on 4 vCPUs (Intel Xeon).", "r²SCAN single point (11 atoms, 288 k-points): 54 s on 4 vCPUs (AMD EPYC).", "Together these used 12 vCPU-minutes."]}}